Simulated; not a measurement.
{"formula": "Ni3Bi2S2", "space_group": "C2/m", "property": "electric field gradients and quadrupole couplings", "method": {"name": "r²SCAN", "program": "our DFT code", "known_error": "In our tests on 74 crystals, 83 quadrupole couplings of various elements lay typically 10% from the measured ones, and within 25% four times in five, though small ones can be far off."}, "notes": ["The gradients are for atoms at rest. Vzz is the tensor's principal value of largest size. A coupling is the size of eQVzz/h, for the isotope's tabulated quadrupole moment Q (Stone, IAEA, INDC(NDS)-0833, 2021, and for Bi arXiv:2503.19488). A site's number counts its element's sites in the structure's order. The gradients are calculated with harder PAW data than usual, which can change the gradients at elements other than Bi by about a tenth.", "Spin–orbit coupling is left out, which can move the gradients at and beside Bi. In our tests it moved some heavy elements' by next to nothing, and Bi's in Bi₂Se₃ by over half.", "The remaining notes are on the crystal's structure and ground state.", "A measured crystal that otherwise matches it is reported with a distortion to a lower symmetry, which the calculated one lacks."], "caution": "Some of these results are doubtful; see the notes after them.", "structure": {"cell": {"a": 11.111, "b": 8.07, "c": 8.059, "beta": 45.48}, "sites": [["Ni", "4e", 0.25, 0.25, 0], ["Ni", "4g", 0, 0.2309, 0], ["Ni", "4i", 0.2286, 0, 0.2883], ["Bi", "4i", 0.0032, 0, 0.2438], ["Bi", "4i", 0.4922, 0, 0.7819], ["S", "8j", 0.2274, 0.2691, 0.2893]], "relaxed_in": "r²SCAN", "starting_structure": "a measured one from the Crystallography Open Database"}, "values": {"sites": {"Ni1": {"Vzz_1e21_V_per_m2": -1.26, "asymmetry": 0.65, "isotope": "61Ni", "quadrupole_coupling_size_MHz": 4.92, "highest_NQR_line_MHz": 2.63}, "Ni2": {"Vzz_1e21_V_per_m2": 1.07, "asymmetry": 0.87, "isotope": "61Ni", "quadrupole_coupling_size_MHz": 4.18, "highest_NQR_line_MHz": 2.34}, "Ni3": {"Vzz_1e21_V_per_m2": 0.8, "asymmetry": 0.71, "isotope": "61Ni", "quadrupole_coupling_size_MHz": 3.14, "highest_NQR_line_MHz": 1.69}, "Bi1": {"Vzz_1e21_V_per_m2": -21.3, "asymmetry": 0.14, "Vzz_axis": "at 20° to its shortest bond (to Ni)", "isotope": "209Bi", "quadrupole_coupling_size_MHz": 217, "highest_NQR_line_MHz": 36.1}, "Bi2": {"Vzz_1e21_V_per_m2": 23.0, "asymmetry": 0.37, "Vzz_axis": "at 61° to its shortest bond (to Ni)", "isotope": "209Bi", "quadrupole_coupling_size_MHz": 235, "highest_NQR_line_MHz": 38.8}, "S": {"Vzz_1e21_V_per_m2": -1.96, "asymmetry": 0.59, "isotope": "33S", "quadrupole_coupling_size_MHz": 3.29, "highest_NQR_line_MHz": 1.74}}}, "ground_state": {"method": "r²SCAN", "program": "our DFT code", "energy_above_hull_meV_per_atom": 0, "magnetic_order": "none"}, "notes_on_the_results": {"notes": ["By Löwdin's projections, Bi1's p orbital along the axis of Vzz holds 1.09 electrons, and the two across it 1.02 each on average; Bi2's p orbital along the axis of Vzz holds 0.95 electrons, and the two across it 1.04 each on average. These counts move charge from anions to cations, so they compare only between sites with like neighbours, and to about 0.03 electron. In our tests an imbalance of under 0.2 electron followed the gradient poorly.", "The gradient at Ni1, Ni2 and Ni3 is less sure than the known error says. In our repeats of gradients over 0.3 × 10²¹ V/m² that passed our other checks, our DFT code's and VASP's sizes differed by over a quarter at 17 of 48 sites of Ni and 12 of 44 of Ir, against 4% of all others.", "At Ni1, Ni2, Ni3 and S, a coarser mesh of k-points may change the gradient by up to a quarter, or by 0.04 × 10²¹ V/m² where it is small.", "Where the asymmetry is near 1, Vzz's sign and axis say little.", "The remaining notes are on the crystal's structure and ground state.", "The crystal's relaxation began in space group C2/m with 28 atoms in the primitive cell, and ended within 0.03 Å of a smaller cell in that group.", "Spin–orbit coupling takes the ground state's density of states at the Fermi level from 0.29 to 0.39 per eV per atom."]}, "run_times": {"this_property": ["Our DFT code, r²SCAN single point with electric field gradients, 2 runs (14 atoms, 800 eV cutoff): 70 s (7×7×7 k-mesh) and 2.2 min (720 k-points) on 16 vCPUs (AMD EPYC).", "Our DFT code, r²SCAN single point (14 atoms, 7×7×7 k-mesh): 30 s on 16 vCPUs (AMD EPYC).", "Together these used 62 vCPU-minutes."]}}